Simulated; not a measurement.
{"formula": "BeB12C2", "space_group": "R-3m", "property": "surface energy and band edges", "of": {"face": "(1 0 -1 4)", "terminations": ["3 B, with 3 B at 0.20 Å and C at 0.52 Å beneath it as cut", "Be, with 3 B at 0.68 Å beneath it as cut"]}, "method": {"name": "r²SCAN on a slab, with HSE06 for the band edges that are marked so", "program": "dft", "known_error": "Magnets with a gap are untested, and on ten faces of other crystals ionisation energies were on average 0.8 eV too low in r²SCAN and 0.4 eV off in HSE06, and up to 1.7 and 1.1 too low."}, "notes": ["The slab was started in the crystal's magnetic order, and no other was tried at the face.", "The band edges given are the crystal's own.", "Broken B–B bonds may be left dangling, and a face that rebonds can have a far lower energy and other band edges.", "The surface stress is rough: in our test on one face of a metal, it went from 0.8 to 1.9 N/m with the mesh and the thickness.", "The cut breaks 25.7 B–B (1.73 to 1.82 Å) and 2.3 Be–C (1.66 Å) bonds per nm², for the two new faces together.", "The slab's two sides differ, so its energy and stress are their means, and any pair of numbers is in the order of the terminations.", "The slab's atoms weren't shaken in DFT, so any distortion that orders the orbitals at the face may have been missed. In our tests with a U on six faces whose ions have a choice of orbitals, shaking lowered two surface energies, by 12 and 23%.", "The slab is bare and stoichiometric. A learned potential (PET-OMat) chose its cut and starting positions, from which r²SCAN relaxed it, with its middle held. A reconstruction may have been missed.", "The remaining notes are on the crystal's structure and ground state.", "r²SCAN can choose the wrong magnetic order, or give one to a crystal that really has none."], "caution": "Some of these results are doubtful; see the notes after them.", "structure": {"cell": {"a": 5.594, "c": 12.324}, "sites": [["Be", "3a", 0, 0, 0], ["B", "18h", 0.1097, 0.8903, 0.3872], ["B", "18h", 0.1612, 0.8388, 0.1422], ["C", "6c", 0, 0, 0.1349]], "relaxed_in": "r²SCAN", "starting_structure": "a calculated one from the Materials Project", "slab": {"atoms": 180, "thickness_A": 15.6, "surface_cell": {"a": 5.59, "b": 15.31, "gamma": 90.0}}}, "values": {"mean_surface_energy_J_per_m2": null, "ionisation_energy_eV": [5.61, 5.36], "electron_affinity_eV": [5.28, 5.03], "ionisation_energy_hse06_eV": [5.98, 5.66], "electron_affinity_hse06_eV": [5.13, 4.81], "work_function_eV": [5.35, 5.1], "mean_tensile_surface_stress_averaged_over_directions_N_per_m": 0.2, "outer_atoms_move_out_from_slab_middle_A": [{"B": {"least": -0.24, "greatest": -0.1}}, {"Be": -0.83}]}, "ground_state": {"method": "r²SCAN", "program": "dft", "energy_above_hull_meV_per_atom": 97, "magnetic_order": "antiferromagnetic"}, "notes_on_the_results": {"notes": ["Relaxed in a learned potential, the crystal would itself distort in this face's cell. That may have lowered the surface energy by up to 0.65 J/m², so it isn't given as a value. The slab's free planes may have distorted too, so its other values are less sure.", "Relaxing moves Be atoms by up to 2.0 Å, so the values are of a face that has rearranged, and may no longer end as it was cut.", "The slab has no gap. That may be because its faces have states of their own or charge passes between them, but also because its d or f electrons have filled other orbitals than in the crystal, so all its values are doubtful.", "HSE06 was run on a mesh that is coarse for a slab with no gap, so its band edges are less sure.", "The surface stress isn't converged with thickness: a thinner slab gives 0.5 N/m.", "Another cut of this face, which the learned potential puts about as low or lower, wasn't calculated to the end or failed a check.", "The remaining notes are on the crystal's structure and ground state.", "In r²SCAN, a gap as narrow as this crystal's is often half the real one, or less."]}, "run_times": {"this_property": ["The learned potential PET-OMat, first guess at the structure, which DFT may not use (30 atoms): 10 s on 4 vCPUs (AMD EPYC).", "The learned potential PET-OMat, screening and relaxations of candidate slabs, 4 runs: from 1.8 min (at most 96 atoms, 1 face) to 14 min (at most 200 atoms, 6 faces) on 16 vCPUs (AMD EPYC), summing to 28 min.", "r²SCAN single point, 20 runs (spin-polarised): from 7 s (30 atoms, 180 k-points) to 16 min (150 atoms, 70 k-points, cell with vacuum) on 16 vCPUs, summing to 1.7 h.", "r²SCAN relaxation in a fixed cell, 11 runs (spin-polarised, cell with vacuum): from 12 s (60 atoms, 16 k-points, 5 steps) to 16 min (180 atoms, 21 k-points, 16 steps) on 16 vCPUs, summing to 52 min.", "HSE06 single point with band energies (30 atoms, 32 k-points, bands at 7 k-points, spin-polarised): 24 s on 16 vCPUs (AMD EPYC 9R45).", "r²SCAN single point with band energies (30 atoms, 32 k-points, bands at 1 k-point, spin-polarised): 13 s on 4 vCPUs (Intel Xeon).", "r²SCAN single point with band energies (30 atoms, 108 k-points, bands at 1 k-point, spin-polarised): 4 s on 16 vCPUs (AMD EPYC).", "HSE06 single point, 3 runs (spin-polarised, cell with vacuum): from 2.4 min (60 atoms, 9 k-points) to 22 min (120 atoms, 8 k-points) on 16 vCPUs (Intel Xeon), summing to 45 min.", "Together these used 60 vCPU-hours.", "These runs were for 4 cuts of its faces together."]}}